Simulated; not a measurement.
{"material": "amorphous SiO₂/largely crystalline HfO₂ with an oxide layer of 75% Lu and 25% Rb", "family": "dipole layers between amorphous silica and largely crystalline hafnia", "design": {"dopant": "Rb", "codopant": "Lu", "share": 75}, "added_cations_1e14_per_cm2": {"Lu": 5.44, "Rb": 1.81}, "method": "Learned potentials made this structure. NEP89 quenched the two films, and PET-MAD relaxed them, and then, with every mass set to 25 u, melted the middle of the stack at 5000 K, held it at 3200 K for 4.5 ps, cooled it to 1400 K in 9 ps and then to 100 K, and relaxed it. r²SCAN at 500 eV (PAW, Γ point, dipole correction) then relaxed it for up to 12 steps, towards 0.12 eV/Å. Atoms tagged 0 stayed where the potentials put them, and those tagged 2 moved as one body. The undoped stacks' and crystalline oxides' values were calculated beforehand in the DFT code, with the same PAW files. A threshold shift is the vacuum step of a blank, which is the same stack with a layer of HfO₂, less this stack's.", "check_against_measurements": "This method missed its check: for six elements, differences between mean shifts were 0.32 V off, where 0.25 was allowed and predicting no change gives 0.44. That supports a large change's direction, and not its size. The other quantities are unchecked. No measured shift was compared for Lu. No measured shift was compared for Rb.", "limits": "There is no silicon channel, gate metal or fixed charge, and the layer was put at the interface by hand. The potentials have no explicit long-range electrostatics. PET-MAD's energies favour large dipoles more than r²SCAN's do, so it probably exaggerates differences between layers. The slab's free faces can set its gap. The melt's height is fixed by an assumed volume for each oxide, which the added thickness mostly repeats.", "note": "This is one small glass. Its step scatters from glass to glass by 0.6 to 1.2 V, depending on the layer, so only the mean of many is a prediction. A state's shares are as the DFT code divides it among the atoms, and another division would give other shares.", "zero_of_the_shifts": "The blank only adds HfO₂ to HfO₂, which should shift nothing, yet its vacuum step lies 0.26 ± 0.05 V from that of the stack with no layer, for an unknown cause. So the zero of these shifts is unsure by about that much, and those from the blank were mostly more negative than the measured ones.", "threshold_shift_of_all_cells_V": {"mean": -0.663, "standard_error": 0.092, "cells": 127, "mean_from_the_stack_with_no_layer": -0.401}, "r2SCAN": {"vacuum_step_hafnia_less_silica_eV": -0.906, "slab_gap_eV": 3.857, "highest_filled_state_shares": {"O": 0.86, "Si": 0.01, "Hf": 0.03, "Lu": 0.11, "Rb": 0.0}, "lowest_empty_state_shares": {"O": 0.4, "Si": 0.0, "Hf": 0.59, "Lu": 0.0, "Rb": 0.0}, "threshold_shift_V": -1.097, "largest_force_left_eV_per_angstrom": 0.109, "dopants": {"Lu": {"effective_coordination_number": 4.86, "oxygen_bond_angstrom": 2.175, "share_of_its_oxygens_on_Si": 0.58, "share_of_its_oxygens_on_Hf": 0.54}, "Rb": {"effective_coordination_number": 7.11, "oxygen_bond_angstrom": 2.978, "share_of_its_oxygens_on_Si": 0.94, "share_of_its_oxygens_on_Hf": 0.24}}, "Si_O_Si_bridges": 37, "oxygens_on_one_Si": 22, "O_O_bonds": 0}, "structure_from_the_learned_potentials": {"cell_angstrom": [10.5, 10.5, 30.0], "elements": "O O Si O Si Si Si O O O O Si O O O O O O O Si O Si O Si O Si Si O O Si O Si O O O O O Si O O Si O Si Si O O Si O O O O Si Si O O O Si O Si O O O O O O O O Si O Si Si O Hf O O Hf O Hf O O Hf O Hf O O O O O Hf Hf O O Hf O O O O Hf O O Hf O O O O O O O Hf Hf O O O O Hf O Hf O Hf Hf O O Hf Hf Hf O O Hf O O Hf O Hf O O O O Hf O Hf O O O O Lu O O O Lu Rb O O O Rb Lu Lu O O Lu Lu O O", "tags": "011100011011011010010101011011011011110001000101111110110001100010011101221111111222212112211211212112111122122121222221122211212222211122112121111111111111111111", "positions_angstrom": [[1.367, 3.552, 9.313], [9.841, 3.601, 11.265], [6.737, 5.099, 9.844], [5.383, 7.529, 13.089], [2.68, 0.043, 7.518], [1.785, 3.06, 7.817], [7.221, 2.867, 6.202], [6.31, 0.771, 14.202], [9.187, 9.857, 11.189], [1.906, 1.447, 7.75], [1.442, 7.777, 13.624], [1.865, 9.316, 13.47], [5.672, 4.278, 8.905], [8.73, 7.582, 17.573], [6.968, 8.373, 11.305], [3.459, 10.0, 8.864], [3.394, 9.72, 13.683], [0.466, 3.497, 6.892], [2.461, 7.602, 8.844], [1.053, 0.933, 15.457], [6.526, 1.433, 5.801], [9.612, 4.461, 16.557], [8.234, 2.994, 7.554], [7.618, 9.764, 10.826], [9.153, 5.465, 6.824], [5.544, 7.532, 11.53], [7.496, 1.066, 13.129], [6.089, 9.77, 7.035], [6.965, 0.483, 11.672], [4.099, 4.779, 15.071], [8.081, 5.749, 9.142], [0.239, 10.251, 10.85], [0.364, 1.316, 10.432], [5.876, 3.805, 6.415], [0.978, 10.059, 14.633], [1.226, 9.904, 12.054], [0.783, 4.675, 13.68], [0.704, 2.889, 10.72], [10.291, 7.312, 8.137], [7.688, 7.738, 7.612], [4.943, 3.433, 7.725], [1.184, 2.166, 14.411], [8.811, 6.591, 7.945], [9.366, 3.856, 6.672], [3.839, 0.305, 6.37], [4.137, 8.24, 10.95], [5.399, 0.698, 6.767], [1.821, 2.975, 11.917], [8.279, 5.208, 12.941], [5.845, 6.128, 10.733], [9.377, 5.725, 15.532], [7.399, 4.92, 18.216], [8.405, 3.891, 12.02], [5.242, 8.067, 8.825], [7.299, 3.956, 10.82], [0.727, 4.698, 16.897], [3.756, 8.474, 9.396], [8.5, 3.417, 5.282], [6.584, 8.789, 8.202], [3.25, 3.798, 14.0], [6.358, 3.745, 18.732], [1.533, 9.385, 7.221], [3.312, 3.668, 7.515], [7.314, 9.8, 9.251], [3.195, 6.116, 15.452], [0.505, 9.265, 9.614], [5.182, 1.82, 7.957], [10.291, 7.737, 17.868], [7.806, 2.648, 12.89], [1.72, 3.425, 13.527], [1.046, 8.33, 8.4], [8.783, 0.464, 13.868], [8.398, 9.533, 23.183], [4.9, 0.468, 24.71], [0.751, 2.916, 18.818], [10.034, 7.927, 20.676], [8.541, 6.704, 21.058], [1.378, 4.852, 18.873], [6.529, 8.809, 19.035], [4.848, 9.276, 21.084], [6.506, 2.722, 20.58], [10.145, 5.401, 22.902], [1.394, 4.282, 23.187], [3.148, 0.145, 22.899], [3.146, 5.392, 22.893], [8.976, 4.574, 18.125], [10.148, 0.15, 22.891], [6.906, 0.915, 19.778], [10.224, 2.629, 20.577], [6.648, 6.868, 24.284], [1.396, 0.467, 24.712], [7.123, 7.589, 15.106], [4.91, 0.071, 19.315], [1.393, 2.909, 24.662], [4.932, 4.076, 21.014], [0.189, 6.658, 19.111], [4.893, 2.91, 24.665], [8.228, 10.16, 18.963], [3.146, 2.866, 22.705], [5.315, 0.94, 17.626], [4.724, 5.345, 19.276], [8.395, 5.721, 24.718], [1.417, 8.745, 21.04], [9.522, 1.134, 19.418], [3.457, 9.054, 18.842], [3.062, 1.156, 19.055], [10.146, 8.124, 22.705], [6.647, 8.122, 22.701], [7.37, 5.672, 14.719], [10.148, 6.871, 24.29], [4.897, 5.719, 24.707], [5.027, 8.763, 16.3], [10.148, 2.874, 22.704], [8.37, 3.508, 20.971], [3.148, 6.866, 24.28], [3.147, 8.118, 22.696], [10.148, 1.617, 24.285], [6.649, 0.149, 22.894], [6.648, 1.615, 24.289], [2.981, 2.514, 20.598], [2.831, 6.364, 19.2], [8.398, 0.467, 24.711], [1.397, 9.532, 23.183], [3.147, 1.615, 24.29], [6.796, 7.588, 20.683], [5.542, 4.995, 14.357], [8.396, 8.162, 24.657], [3.274, 8.024, 20.546], [4.896, 8.16, 24.655], [8.399, 2.909, 24.659], [4.896, 4.277, 23.186], [6.648, 5.397, 22.895], [8.397, 4.284, 23.189], [4.762, 1.553, 20.788], [0.999, 7.689, 16.806], [8.441, 9.234, 20.913], [1.399, 8.161, 24.656], [4.898, 9.531, 23.183], [7.763, 10.038, 17.059], [6.675, 7.779, 17.105], [1.399, 5.72, 24.713], [10.28, 9.153, 18.799], [6.642, 2.87, 22.708], [4.9, 6.718, 20.751], [5.3, 9.261, 14.308], [4.335, 3.989, 16.429], [4.997, 6.688, 17.773], [7.013, 5.541, 16.764], [3.796, 2.205, 17.252], [4.787, 2.688, 11.853], [1.313, 1.432, 20.946], [3.248, 3.841, 18.945], [1.289, 4.201, 20.93], [9.244, 8.307, 13.508], [8.296, 1.155, 15.823], [3.344, 7.74, 17.082], [2.258, 0.954, 16.544], [10.308, 0.912, 16.514], [1.072, 6.245, 14.984], [0.997, 0.706, 18.478], [8.783, 3.236, 15.929], [6.88, 6.048, 19.265]]}, "structure_after_r2SCAN": {"cell_angstrom": [10.5, 10.5, 30.0], "elements": "O O Si O Si Si Si O O O O Si O O O O O O O Si O Si O Si O Si Si O O Si O Si O O O O O Si O O Si O Si Si O O Si O O O O Si Si O O O Si O Si O O O O O O O O Si O Si Si O Hf O O Hf O Hf O O Hf O Hf O O O O O Hf Hf O O Hf O O O O Hf O O Hf O O O O O O O Hf Hf O O O O Hf O Hf O Hf Hf O O Hf Hf Hf O O Hf O O Hf O Hf O O O O Hf O Hf O O O O Lu O O O Lu Rb O O O Rb Lu Lu O O Lu Lu O O", "tags": "011100011011011010010101011011011011110001000101111110110001100010011101221111111222212112211211212112111122122121222221122211212222211122112121111111111111111111", "positions_angstrom": [[1.367, 3.552, 9.313], [9.848, 3.586, 11.238], [6.745, 5.088, 9.846], [5.37, 7.422, 13.087], [2.68, 0.043, 7.518], [1.785, 3.06, 7.817], [7.221, 2.867, 6.202], [6.326, 0.699, 14.186], [9.184, 9.811, 11.191], [1.906, 1.447, 7.75], [1.42, 7.601, 13.534], [1.865, 9.141, 13.436], [5.672, 4.278, 8.905], [8.669, 7.397, 17.611], [6.916, 8.411, 11.342], [3.459, 10.0, 8.864], [3.398, 9.532, 13.663], [0.466, 3.497, 6.892], [2.461, 7.602, 8.844], [1.051, 0.736, 15.419], [6.526, 1.433, 5.801], [9.585, 4.301, 16.558], [8.234, 2.994, 7.554], [7.613, 9.769, 10.829], [9.153, 5.465, 6.824], [5.528, 7.512, 11.532], [7.517, 1.04, 13.124], [6.089, 9.77, 7.035], [6.992, 0.521, 11.643], [4.076, 4.62, 15.08], [8.081, 5.749, 9.142], [0.237, 10.22, 10.868], [0.364, 1.284, 10.442], [5.876, 3.805, 6.415], [0.981, 9.845, 14.625], [1.234, 9.823, 12.051], [0.732, 4.472, 13.739], [0.71, 2.859, 10.715], [10.291, 7.312, 8.137], [7.688, 7.738, 7.612], [4.943, 3.433, 7.725], [1.224, 1.944, 14.352], [8.811, 6.591, 7.945], [9.366, 3.856, 6.672], [3.839, 0.305, 6.37], [4.127, 8.228, 10.949], [5.399, 0.698, 6.767], [1.828, 2.912, 11.905], [8.288, 5.184, 12.926], [5.857, 6.135, 10.708], [9.339, 5.57, 15.54], [7.349, 4.725, 18.195], [8.421, 3.865, 12.012], [5.242, 8.067, 8.825], [7.306, 3.943, 10.817], [0.695, 4.524, 16.902], [3.756, 8.474, 9.396], [8.5, 3.417, 5.282], [6.584, 8.789, 8.202], [3.233, 3.648, 14.006], [6.329, 3.549, 18.743], [1.533, 9.385, 7.221], [3.312, 3.668, 7.515], [7.314, 9.8, 9.251], [3.14, 5.937, 15.444], [0.505, 9.265, 9.614], [5.182, 1.82, 7.957], [10.239, 7.538, 17.884], [7.832, 2.626, 12.898], [1.71, 3.261, 13.533], [1.046, 8.33, 8.4], [8.795, 0.402, 13.846], [8.327, 9.231, 23.196], [4.829, 0.166, 24.723], [0.697, 2.695, 18.811], [9.966, 7.681, 20.685], [8.466, 6.464, 21.037], [1.326, 4.622, 18.882], [6.452, 8.614, 19.024], [4.793, 9.019, 21.09], [6.444, 2.488, 20.589], [10.074, 5.099, 22.914], [1.322, 3.98, 23.2], [3.077, -0.157, 22.912], [3.075, 5.09, 22.905], [8.93, 4.404, 18.117], [10.077, -0.152, 22.904], [6.852, 0.685, 19.812], [10.167, 2.391, 20.583], [6.577, 6.566, 24.296], [1.325, 0.165, 24.724], [7.095, 7.468, 15.128], [4.849, -0.16, 19.325], [1.322, 2.607, 24.674], [4.861, 3.823, 21.014], [0.144, 6.446, 19.108], [4.822, 2.608, 24.678], [8.178, 9.95, 18.981], [3.074, 2.564, 22.718], [5.274, 0.75, 17.655], [4.663, 5.122, 19.276], [8.324, 5.419, 24.73], [1.352, 8.486, 21.066], [9.462, 0.93, 19.392], [3.393, 8.823, 18.856], [2.996, 0.931, 19.053], [10.075, 7.822, 22.717], [6.576, 7.82, 22.713], [7.337, 5.568, 14.708], [10.076, 6.569, 24.302], [4.826, 5.417, 24.719], [4.975, 8.573, 16.31], [10.077, 2.572, 22.716], [8.305, 3.26, 21.0], [3.077, 6.564, 24.293], [3.076, 7.816, 22.709], [10.077, 1.315, 24.298], [6.578, -0.153, 22.906], [6.577, 1.313, 24.302], [2.92, 2.269, 20.596], [2.77, 6.124, 19.253], [8.327, 0.165, 24.724], [1.326, 9.23, 23.195], [3.076, 1.313, 24.302], [6.729, 7.367, 20.681], [5.508, 4.874, 14.348], [8.325, 7.86, 24.67], [3.208, 7.78, 20.554], [4.825, 7.858, 24.667], [8.328, 2.607, 24.672], [4.825, 3.976, 23.199], [6.577, 5.095, 22.908], [8.326, 3.982, 23.202], [4.697, 1.308, 20.797], [0.936, 7.507, 16.804], [8.373, 8.985, 20.911], [1.328, 7.859, 24.668], [4.827, 9.23, 23.196], [7.75, 9.873, 17.073], [6.604, 7.565, 17.145], [1.328, 5.418, 24.726], [10.244, 8.947, 18.812], [6.571, 2.568, 22.721], [4.853, 6.481, 20.747], [5.319, 9.14, 14.344], [4.33, 3.814, 16.425], [4.908, 6.471, 17.766], [6.963, 5.342, 16.737], [3.754, 2.025, 17.269], [4.843, 2.736, 11.908], [1.246, 1.197, 20.952], [3.194, 3.614, 18.935], [1.216, 3.953, 20.936], [9.217, 8.219, 13.48], [8.253, 1.0, 15.839], [3.291, 7.555, 17.073], [2.245, 0.752, 16.517], [10.293, 0.735, 16.459], [1.026, 6.105, 14.964], [0.933, 0.501, 18.444], [8.788, 3.061, 15.934], [6.819, 5.888, 19.2]]}, "run_times": ["melt and quench of 2 cells with the learned potential PET-MAD, 64 runs (162 atoms): 2,003 to 5,338 s each on 4 vCPUs (AMD EPYC, Intel Xeon).", "r²SCAN relaxation, 128 runs (162 atoms): 145 to 901 s each on 16 vCPUs (AMD EPYC, Intel Xeon).", "HSE06 single point, 4 runs (162 atoms): 586 to 920 s each on 16 vCPUs (AMD EPYC, Intel Xeon)."]}